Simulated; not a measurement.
{"formula": "Ag4TeS", "space_group": "Imma", "property": "Bader charges", "method": {"name": "r²SCAN, with Bader's analysis of the density", "program": "our DFT code", "known_error": "In our tests on over 100 crystals, our DFT code's and VASP's mean charges of an element differed by 0.01 e in the median, and by about 0.3 e at most, in perchlorates, where our DFT code's match a calculation with all the electrons."}, "notes": ["A Bader charge is not an oxidation state: in a salt it's usually smaller, and in an alloy it also counts how the atoms share the space.", "Our own script averages the atoms' charges, and gives any maximum of the density on a bond between two like atoms of a non-metal or metalloid to those atoms.", "Electrons between the atoms, as in an electride, count as an atom's unless the density has a maximum there.", "The values leave out spin–orbit coupling.", "The remaining notes are on the crystal's structure and ground state.", "r²SCAN puts Cu's and Ag's filled d levels too high, so such a compound's gap is typically 0.6 to 1.1 eV too narrow, and can close."], "structure": {"cell": {"a": 6.335, "b": 6.827, "c": 12.325}, "sites": [["Ag", "8f", 0.2357, 0, 0], ["Ag", "8g", 0.25, 0.0371, 0.25], ["Te", "4e", 0, 0.25, 0.6309], ["S", "4e", 0, 0.25, 0.1199]], "relaxed_in": "r²SCAN", "starting_structure": "a calculated one from the Alexandria database"}, "values": {"mean_charges_e": {"Ag": 0.29, "Te": -0.39, "S": -0.78}, "mean_basin_volumes_Å3": {"Ag": 20.7, "Te": 29.9, "S": 20.5}}, "ground_state": {"method": "r²SCAN", "program": "our DFT code", "energy_above_hull_meV_per_atom": 53, "magnetic_order": "none"}, "run_times": {"this_property": ["Our DFT code, r²SCAN single point with Bader charges (12 atoms, 320 k-points): 50 s on 4 vCPUs (AMD EPYC)."]}}